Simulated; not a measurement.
{"formula": "Ba4Bi2O", "space_group": "I4/mmm", "property": "electronic permittivity and Born charges", "method": {"name": "HSE06 perturbation theory, with the ions held, on the structure from r²SCAN+rVV10", "program": "dft", "known_error": "In our tests of HSE06 on 19 crystals without moments, the electronic permittivity was typically 2% from the measured one, and at worst 35% too low."}, "notes": ["Those differ slightly, which adds to the error of any difference between the runs, and can by itself fail a check.", "The indices and the reflectance, at normal incidence, hold well below the gap and above the vibrations, and the polarisability is by Clausius and Mossotti's relation. A single permittivity is a mean over directions, and the single index and the reflectance follow from the mean electronic permittivity. The principal indices are listed lowest first, and the birefringence is their spread.", "Tensors have x along a and y in the plane of a and b, and a Born tensor is that of the atom at its site's listed position, with a row for each direction of the field. An element's sites are numbered in the structure's order.", "The remaining notes are on the crystal's structure and ground state.", "The ground state's two gaps alone don't show whether spin–orbit coupling has inverted the bands.", "Without spin–orbit coupling, the gap in r²SCAN+rVV10 of a compound of Pb, Bi or Po can be far wider than the real one, as it is in PbTe and Bi₂Te₃.", "With spin–orbit coupling a gap in r²SCAN+rVV10 is usually too narrow, unless the bands are inverted, so it needn't be nearer the real one than the gap without."], "caution": "Some of these results are doubtful; see the notes after them.", "values": {"electronic_permittivity": 8.61, "refractive_index": 2.93, "principal_refractive_indices": [2.84, 2.981, 2.981], "birefringence": 0.141, "reflectance_below_the_gap": 0.242, "electronic_polarisability_Å3_per_formula_unit": 44.2, "electronic_permittivity_tensor": [[8.89, 0, 0], [0, 8.89, 0], [0, 0, 8.07]], "born_charges_e": [{"site": "Ba1", "mean": 2.52, "tensor": [[2.77, 0, 0], [0, 2.56, 0], [0, 0, 2.23]]}, {"site": "Ba2", "mean": 2.56, "tensor": [[2.61, 0, 0], [0, 2.61, 0], [0, 0, 2.46]]}, {"site": "Bi", "mean": -3.46, "tensor": [[-3.52, 0, 0], [0, -3.52, 0], [0, 0, -3.34]]}, {"site": "O", "mean": -3.24, "tensor": [[-3.51, 0, 0], [0, -3.51, 0], [0, 0, -2.7]]}]}, "structure": {"cell": {"a": 5.285, "c": 18.475}, "sites": [["Ba", "4c", 0, 0.5, 0], ["Ba", "4e", 0, 0, 0.1693], ["Bi", "4e", 0, 0, 0.3615], ["O", "2a", 0, 0, 0]], "relaxed_in": "r²SCAN+rVV10", "starting_structure": "a calculated one from the Open Quantum Materials Database"}, "ground_state": {"method": "r²SCAN+rVV10", "program": "dft", "energy_above_hull_meV_per_atom": 0, "magnetic_order": "none"}, "notes_on_the_results": {"notes": ["The field's first k-mesh was too coarse, so HSE06's response is from a finer one.", "Where the gap without exact exchange is narrow or closed, as it is here, HSE06's electronic permittivity can be far off.", "Spin–orbit coupling more than halves the gap in r²SCAN+rVV10, so these values, which leave it out, may be far off.", "The structure's stability wasn't tested in HSE06. In r²SCAN+rVV10 a vibration at Γ is imaginary, at 79i cm⁻¹."]}, "run_times": {"this_property": ["HSE06 single point (7 atoms, 32 k-points): 12 s on 16 vCPUs (AMD EPYC).", "HSE06 DFPT permittivity and Born charges with their ground state (7 atoms, 32 k-points): 9.4 min on 32 vCPUs (AMD EPYC).", "r²SCAN DFPT permittivity and Born charges with their ground state (7 atoms, 32 k-points): 86 s on 4 vCPUs (AMD EPYC).", "r²SCAN DFPT permittivity and Born charges with their ground state (7 atoms, 100 k-points, 600-point k-mesh for the density and further k-points of its own for the field's response): 50 s on 16 vCPUs (AMD EPYC).", "HSE06 DFPT permittivity and Born charges with their ground state (7 atoms, 147 k-points, further k-points of its own for the field's response): 7.5 min on 32 vCPUs (AMD EPYC).", "Together these used 9.4 vCPU-hours."]}}